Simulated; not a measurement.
{"formula": "SrCaF2", "space_group": "R-3m", "property": "band gap", "method": {"name": "HSE06, without phonons or spin–orbit coupling", "program": "dft", "known_error": "In our tests HSE06 closed several narrow gaps, of up to 0.3 eV, and an optical one of 0.75 eV. A zero can also be false where the real crystal has a lower symmetry."}, "notes": ["The calculation keeps the crystal's symmetry, so it could miss a gap that needs orbitals or charges to order, or atoms to pair."], "caution": "The crystal's structure or ground state is in some doubt; see the notes after the results.", "structure": {"cell": {"a": 4.14, "c": 18.616}, "sites": [["Sr", "3a", 0, 0, 0], ["Ca", "3b", 0, 0, 0.5], ["F", "6c", 0, 0, 0.3778]], "relaxed_in": "r²SCAN", "starting_structure": "a calculated one from the Alexandria database"}, "values": {"band_gap_eV": 0.0}, "ground_state": {"method": "r²SCAN", "program": "dft", "energy_above_hull_meV_per_atom": 81, "band_gap_eV": 0.0, "magnetic_order": "none"}, "notes_on_the_results": {"notes": ["The valence and conduction bands overlap, by at least 0.21 eV.", "The remaining notes are on the crystal's structure and ground state.", "The ground state's bands, in r²SCAN, touch or overlap only slightly, and that functional can close a real gap."]}, "run_times": {"this_property": ["HSE06 single point with band energies (4 atoms, 196 k-points, bands at 9 k-points): 20 s on 16 vCPUs (Intel Xeon)."]}}